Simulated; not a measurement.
{"material": "amorphous In₉₁Mg₉ oxide", "nominal_atomic_percent": {"In": 37.07, "Mg": 3.67, "O": 59.27}, "how_its_cells_were_made": "The learned potential PET-MAD-S 1.6 cooled 6 melts of about 102 atoms (starting temperature 3000 to 3400 K) at 67 to 220 K/ps, with its pressure corrected to DFT's, to 45% of their starting temperature, and then to 300 K in a few ps. VASP, in r²SCAN+rVV10 without spin, then relaxed each glass's atoms and volume at 0 K. Springs kept the hot anions from pairing. So fast a quench leaves more disorder than a real glass has, and the composition may really crystallise or unmix.", "cell": "Number 6 of 6. One cell's values scatter about the glass's.", "atoms_in_the_cell": {"In": 38, "Mg": 3, "O": 60}, "structure": {"method": "A learned potential's quench, last relaxed in r²SCAN+rVV10 by our DFT code.", "cubic_cell_side_angstrom": 11.024, "positions_angstrom": {"In": [[1.36, 1.17, 10.55], [6.25, 2.23, 5.3], [6.33, 0.94, 0.4], [0.37, 9.25, 6.14], [1.12, 3.65, 1.72], [0.36, 6.52, 7.58], [3.9, 2.03, 2.34], [2.91, 6.24, 5.8], [8.99, 0.54, 5.61], [8.84, 6.69, 9.58], [8.13, 8.96, 7.31], [3.49, 3.19, 7.36], [8.81, 9.65, 1.25], [5.35, 5.93, 8.58], [6.26, 10.63, 3.32], [9.69, 5.94, 1.42], [3.25, 11.01, 4.81], [1.98, 3.36, 4.73], [3.41, 5.91, 2.58], [0.99, 8.17, 2.9], [6.01, 5.52, 5.34], [3.53, 9.62, 0.76], [8.98, 3.53, 4.0], [2.43, 6.47, 10.72], [4.68, 0.42, 8.24], [4.28, 3.5, 10.6], [9.91, 3.4, 9.92], [2.82, 8.85, 8.41], [8.73, 0.72, 9.43], [7.18, 4.17, 0.83], [6.21, 7.46, 2.29], [5.33, 8.81, 6.0], [0.32, 0.26, 3.55], [11.01, 9.14, 9.97], [8.87, 7.65, 4.49], [5.88, 8.83, 9.82], [8.7, 4.28, 6.98], [1.09, 1.01, 7.48]], "Mg": [[6.53, 3.08, 8.62], [9.21, 1.79, 1.61], [0.08, 5.69, 4.64]], "O": [[10.62, 9.68, 2.44], [2.54, 7.81, 1.49], [2.11, 1.27, 3.37], [10.7, 7.31, 5.74], [2.69, 2.47, 0.56], [4.09, 10.03, 9.7], [8.45, 2.82, 8.49], [4.71, 9.48, 4.15], [0.98, 10.0, 8.13], [2.44, 1.87, 6.06], [6.71, 3.92, 4.2], [7.3, 10.28, 10.44], [9.3, 9.45, 5.49], [6.62, 4.73, 7.24], [9.14, 5.29, 5.18], [10.03, 5.18, 8.38], [8.86, 10.89, 7.64], [5.35, 2.16, 7.17], [9.6, 7.86, 0.22], [2.75, 1.54, 8.72], [0.24, 3.9, 3.69], [3.67, 10.2, 6.76], [2.92, 3.87, 2.92], [3.9, 4.35, 5.6], [0.11, 0.4, 5.76], [8.91, 5.0, 10.73], [7.66, 8.79, 2.94], [4.78, 1.32, 4.1], [5.03, 6.51, 3.69], [4.69, 0.13, 1.61], [5.32, 8.5, 0.8], [3.82, 5.33, 0.65], [3.59, 4.58, 8.86], [8.45, 2.56, 5.79], [9.65, 1.42, 3.54], [1.94, 6.5, 3.94], [9.79, 8.11, 8.35], [7.52, 6.07, 1.67], [6.14, 9.66, 7.76], [8.16, 2.13, 10.97], [1.21, 7.46, 9.43], [5.57, 2.85, 1.27], [1.6, 9.63, 4.37], [5.45, 1.75, 9.72], [4.74, 6.85, 6.61], [8.95, 3.79, 1.99], [10.98, 1.8, 9.04], [7.66, 0.36, 1.96], [9.98, 10.74, 10.8], [6.97, 0.22, 5.18], [4.06, 7.39, 9.43], [7.16, 7.58, 5.72], [1.24, 4.93, 6.26], [10.94, 2.37, 0.64], [7.01, 7.3, 8.91], [0.74, 5.45, 0.76], [1.66, 10.2, 0.02], [10.31, 6.87, 3.14], [6.12, 4.48, 10.01], [1.98, 7.77, 6.85]]}}, "density": {"method": "The volume that VASP's r²SCAN+rVV10 gave after the learned potential's quench.", "known_error": "It was 4% from the measured density (root mean square) in 45 oxide glasses and dense films.", "g_per_cm3": 6.69}, "thermal_conductivity": {"method": "Calculated by the harmonic theory of Allen and Feldman, in r²SCAN+rVV10 without spin, by our plane-wave PAW DFT code. That relaxed the cell's atoms again at its volume, to 0.003 eV/Å, and found its force constants by perturbation theory, at 500 eV and Γ. They were interpolated to 4×4×4 wavevectors, with the long-ranged forces of the Born charges. A mode's diffusivity sums its couplings to the others by the heat flux, and we gave that sum's delta function a Gaussian's standard deviation of 1 meV, which is four spacings of the lower half of the modes. The modes have Bose–Einstein statistics, and the structure is frozen at every temperature. Anharmonicity, the long free paths of sound waves, any electrons' heat and a film's interfaces are left out.", "known_error": "It usually reads low, and it failed its check on films. For about 55 bulk oxide glasses at room temperature, it gave a median 0.8 of the measured value, and 0.65 to 1.1 for eight in ten. About a quarter of those were measured as diffusivities, which we multiplied by our own heat capacities. For 19 oxide and nitride films the median was 0.8 too, but that range was 0.5 to 1.6, and it predicted the changes between one laboratory's films no better than assuming none. In–Zn and In–Ga–Zn oxides read 0.45 to 0.75, and no oxide of Hf or Zr could be checked. Other temperatures are nearly unchecked, and the cold values can be much lower still, as Si₃N₄'s was at 100 K.", "at_300_k_w_per_m_k": 0.783, "along_x_y_and_z_at_300_k_w_per_m_k": [0.794, 0.781, 0.776], "by_temperature_w_per_m_k": {"100 K": 0.435, "150 K": 0.574, "200 K": 0.672, "250 K": 0.738, "300 K": 0.783, "400 K": 0.838, "500 K": 0.866, "600 K": 0.883}}, "dielectric_response": {"method": "Perturbation theory in r²SCAN+rVV10 by our DFT code, on a shifted 2×2×2 mesh, with the ions' part from the harmonic modes at Γ. One soft mode can dominate that part in a cell.", "known_error": "These weren't themselves checked against measurements. In 356 oxide cells both constants were a median 2% above those of a method in VASP, whose static constant erred by about 25% against measured oxides. That one was 1.6 to 1.8 times too high for five of nine films with much La or Zr, and only 0.4 to 0.6 of the four highest measured constants, those of Nb₂O₅, SrTa₂O₆, LaLuO₃ and a bismuth borate.", "electronic_dielectric_constant": 4.47, "static_dielectric_constant": 14.8, "mean_born_charges_e": {"In": 3.24, "Mg": 2.05, "O": -2.15}}, "notes_on_the_results": {"remarks": ["3 of the 6 melts showed Bragg peaks at first, and ended amorphous only when cooled again, faster."]}, "run_times": ["r²SCAN+rVV10 relaxation, perturbation theory with a field and Allen–Feldman sums in our DFT code (101 atoms): 747 s on 16 vCPUs (AMD EPYC)."]}